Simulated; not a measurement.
{"formula": "AmB4O7", "space_group": "Pmn2_1", "property": "Bader charges", "method": {"name": "r²SCAN, with Bader's analysis of the density", "program": "our DFT code", "known_error": "In our tests on over 100 crystals, our DFT code's and VASP's mean charges of an element differed by 0.01 e in the median, and by about 0.3 e at most, in perchlorates, where our DFT code's match a calculation with all the electrons."}, "notes": ["A Bader charge is not an oxidation state: in a salt it's usually smaller, and in an alloy it also counts how the atoms share the space.", "Our own script averages the atoms' charges, and gives any maximum of the density on a bond between two like atoms of a non-metal or metalloid to those atoms.", "The values leave out spin–orbit coupling.", "The remaining notes are on the crystal's structure and ground state.", "Nearly all the compounds of Am from which the hull is built are copies of like elements' compounds, so a missing competing phase is likelier than usual.", "A partly filled 5f shell has several states in r²SCAN, and a calculation can end in one that is up to 0.1 eV per atom above the lowest, with another gap and another ranking of the magnetic orders. In our tests against measurement, r²SCAN bound trivalent americium too weakly, by about 0.8 eV for each Am atom, and tetravalent by 0.4. So it can make americium divalent where it really isn't.", "The ground state's moments on americium are the spins alone, without the orbital moments that spin–orbit coupling brings. In trivalent americium, the usual kind, the orbital moment cancels the spin, so americium may really have no moment.", "r²SCAN puts the filled 5f levels of americium too high and the empty ones too low, so the real gap may be much wider than r²SCAN's, as it was by 1.5 to 2 eV in our tests of three dioxides.", "With spin–orbit coupling a gap in r²SCAN is usually too narrow, so it needn't be nearer the real one than the gap without.", "r²SCAN can choose the wrong magnetic order, or give one to a crystal that really has none."], "caution": "The crystal's structure or ground state is in some doubt; see the notes after the results.", "structure": {"cell": {"a": 10.775, "b": 4.449, "c": 4.248}, "sites": [["Am", "2a", 0, 0.2102, 0], ["B", "4b", 0.1218, 0.6741, 0.4736], ["B", "4b", 0.2487, 0.8224, 0.9988], ["O", "2a", 0, 0.769, 0.5799], ["O", "4b", 0.136, 0.728, 0.139], ["O", "4b", 0.1429, 0.359, 0.5447], ["O", "4b", 0.2212, 0.8697, 0.6428]], "relaxed_in": "r²SCAN", "starting_structure": "a guess, made by putting other elements into another crystal's structure, with its cell estimated from like compounds, by learned potentials and a fit to DFT's volumes"}, "values": {"mean_charges_e": {"Am": 1.64, "B": 2.44, "O": -1.63}, "mean_basin_volumes_Å3": {"Am": 19.2, "B": 1.2, "O": 11.1}}, "ground_state": {"method": "r²SCAN", "program": "our DFT code", "energy_above_hull_meV_per_atom": 0, "magnetic_order": "ferromagnetic", "kind_of_order_is_decided_in_this_method": false}, "notes_on_the_results": {"notes": ["The remaining notes are on the crystal's structure and ground state.", "The magnetic order is undecided, since the lowest states are too close to rank with confidence.", "The gap depends on the order: in r²SCAN and on the same k-points, another state, with opposed spins and no net moment, has a gap that is 0.35 eV wider."]}, "run_times": {"this_property": ["Our DFT code, r²SCAN single point with Bader charges (24 atoms, 216 k-points, spin-polarised): 1.7 min on 16 vCPUs (Intel Xeon)."]}}